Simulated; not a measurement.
{"formula": "AlGeTe3", "space_group": "P-31m", "property": "band gap under pressure", "method": {"name": "r²SCAN+rVV10, from cells of slightly less and more volume with the shape and atoms relaxed, at 0 K", "program": "dft", "known_error": "In our tests of r²SCAN on nine mostly stiff crystals without moments, the gap's dE/d ln V was on average 1.0 eV from the measured one and its dE/dP 7 meV per GPa, though a soft crystal's error per GPa can be many times that."}, "notes": ["Its molecules, chains or layers are only weakly bound to one another, so the modulus, and any slope per GPa, is rough.", "The slopes leave out spin–orbit coupling, which can change them.", "The remaining notes are on the crystal's structure and ground state.", "The gap in r²SCAN+rVV10 is typically 20 to 30% too narrow, by our tests.", "With spin–orbit coupling a gap in r²SCAN+rVV10 is usually too narrow, so it needn't be nearer the real one than the gap without."], "caution": "Some of these results are doubtful; see the notes after them.", "structure": {"cell": {"a": 6.935, "c": 7.166}, "sites": [["Al", "2c", "1/3", "2/3", 0], ["Ge", "2e", 0, 0, 0.1662], ["Te", "6k", 0.3623, 0, 0.2469]], "relaxed_in": "r²SCAN+rVV10", "starting_structure": "a calculated one, made by putting other elements into a structure from the Materials Project or the Crystallography Open Database and relaxing it with the learned potential PET-OMat"}, "values": {"gap_slope_with_pressure_meV_per_GPa": -137, "gap_slope_with_log_volume_eV": 3.17, "least_direct_gap_slope_with_log_volume_eV": null, "hydrostatic_bulk_modulus_GPa": 23.1}, "ground_state": {"method": "r²SCAN+rVV10", "program": "dft", "energy_above_hull_meV_per_atom": 0, "band_gap_eV": 1.36, "band_gap_with_spin_orbit_eV": 1.12, "magnetic_order": "none"}, "notes_on_the_results": {"notes": ["With 2% less and more volume (steps of 0.02 in ln V), and the shape and atoms relaxed, the pressure changes by +0.51 and −0.41 GPa, which is a bulk modulus of 23.1 GPa. Each 1% of volume changes a by 0.13% and c by 0.74%.", "The r²SCAN+rVV10 gap changes by −73 meV when squeezed and by +53 meV when stretched, so dE/d ln V is 3.17 eV and dE/dP is −136.9 meV per GPa.", "The least direct gap changes by −58 meV when squeezed and by +40 meV when stretched. Those make no single slope. The squeezed side alone gives a dE/d ln V of 2.89 eV and the stretched side 2.01, and neither counts as a result."]}, "run_times": {"this_property": ["r²SCAN+rVV10 relaxation in a fixed cell, 5 runs (10 atoms, 150 k-points): from 6 s (1 step) to 12 s (4 steps) on 16 vCPUs (AMD EPYC), summing to 51 s.", "r²SCAN+rVV10 single point with band energies, 3 runs (10 atoms, 4×4×4 k-mesh, bands at 34 k-points): 17 s each on 4 vCPUs (AMD EPYC), summing to 51 s.", "Together these used 17 vCPU-minutes."]}}